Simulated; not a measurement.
{"formula": "Gd3InO6", "space_group": "R-3", "property": "phonon spectrum", "method": {"name": "harmonic phonons by finite displacements in r²SCAN", "program": "The DFT code for the forces and phonopy 4.13 for the interpolation, with our own scripts for the force constants and sums", "known_error": "In our tests of r²SCAN on magnetic insulators, mostly with a U, the highest optical frequency at Γ, without any longitudinal shift, was typically 1% from the measured one and at worst 35% (17 crystals), and the entropy, which lacks the spins' part, up to 22% too low (4)."}, "notes": ["The force constants are from frozen waves at 4 distinct wavevectors, on a superlattice that is at least 13 Å across.", "The LO–TO splitting is from Born charges and ε∞ found by perturbation theory with PBEsol, on the crystal as relaxed in PBEsol, so the longitudinal modes and the highest frequency are less sure than the rest.", "The sums over the modes are given whether or not the crystal survives to each temperature, and leave out anharmonicity, thermal expansion and the spins' part.", "An instability between the calculated wavevectors could be missed, as could a weak one to a uniform strain.", "The Debye temperature is that of a Debye spectrum with the same mean frequency, and can lie far from the usual one, which rests on the sound waves.", "The dispersion's lines are in the reciprocal axes of the conventional cell, and run from Γ up to the wave that doubles the primitive cell. A point with * is interpolated, which is least sure for the lowest branches, and can make a real mode imaginary. At ζ = 0 the longitudinal modes have their shift for that direction.", "Wavevectors q are in the reciprocal axes of the conventional cell.", "The remaining notes are on the crystal's structure and ground state.", "The gap in r²SCAN is typically 20 to 30% too narrow, by our tests.", "r²SCAN can choose the wrong magnetic order, or give one to a crystal that really has none."], "caution": "The crystal's structure or ground state is in some doubt; see the notes after the results.", "values": {"has_imaginary_modes": false, "highest_frequency_cm-1": 613, "optical_frequencies_at_gamma_cm-1": [78, 78, 88, 108, 121, 121, 122, 122, 132, 136, 150, 150, 152, 182, 186, 186, 197, 197, 203, 203, 220, 246, 246, 271, 271, 285, 301, 309, 309, 322, 322, 327, 339, 339, 341, 346, 346, 348, 355, 380, 385, 385, 389, 412, 412, 432, 443, 443, 473, 473, 542, 543, 543, 557, 557, 562, 593], "frequencies_at_zone_boundary_cm-1": {"q = (1/2, 0, 1/2)": [56, 60, 64, 73, 99, 102, 105, 111, 118, 124, 125, 126, 130, 131, 143, 144, 162, 172, 191, 191, 204, 210, 213, 215, 240, 257, 259, 287, 289, 298, 301, 301, 317, 319, 321, 334, 341, 346, 355, 358, 364, 370, 378, 382, 401, 402, 423, 425, 444, 454, 471, 472, 523, 526, 548, 553, 558, 562, 590, 604], "q = (0, 0, 3/2)": [74, 74, 80, 80, 94, 101, 106, 106, 116, 119, 126, 126, 132, 132, 152, 152, 162, 180, 193, 193, 195, 196, 204, 204, 253, 253, 264, 278, 278, 293, 295, 295, 300, 300, 314, 328, 328, 334, 334, 339, 380, 387, 388, 388, 391, 395, 395, 457, 462, 462, 476, 476, 488, 542, 553, 553, 557, 557, 598, 613], "q = (0, 1/2, 1)": [74, 79, 85, 87, 88, 92, 97, 98, 106, 113, 127, 134, 139, 146, 149, 158, 164, 172, 175, 182, 183, 202, 213, 228, 238, 254, 271, 280, 286, 287, 296, 307, 307, 316, 317, 335, 338, 346, 346, 347, 369, 372, 380, 384, 394, 412, 415, 416, 453, 456, 480, 493, 505, 526, 535, 545, 556, 582, 590, 610]}, "dispersion_cm-1": {"(ζ, 0, 0)": {"ζ = 0": [0, 0, 0, 78, 78, 88, 108, 121, 121, 122, 122, 132, 136, 150, 150, 152, 182, 186, 187, 197, 197, 203, 204, 220, 246, 246, 271, 285, 287, 301, 309, 309, 322, 327, 336, 339, 341, 346, 346, 348, 355, 374, 380, 385, 389, 412, 412, 432, 443, 443, 462, 473, 536, 542, 543, 543, 557, 562, 581, 593], "ζ = 3/4*": [69, 72, 76, 82, 91, 100, 104, 106, 113, 115, 124, 128, 137, 140, 146, 152, 160, 166, 182, 190, 199, 205, 212, 216, 245, 255, 266, 280, 284, 292, 295, 302, 309, 317, 321, 326, 332, 341, 347, 354, 368, 374, 384, 386, 393, 407, 410, 433, 445, 459, 472, 487, 511, 526, 542, 555, 560, 563, 593, 609], "ζ = 3/2": [74, 79, 85, 87, 88, 92, 97, 98, 106, 113, 127, 134, 139, 146, 149, 158, 164, 172, 175, 182, 183, 202, 213, 228, 238, 254, 271, 280, 286, 287, 296, 307, 307, 316, 317, 335, 338, 346, 346, 347, 369, 372, 380, 384, 394, 412, 415, 416, 453, 456, 480, 493, 505, 526, 535, 545, 556, 582, 590, 610]}, "(ζ, ζ, 0)": {"ζ = 0": [0, 0, 0, 78, 78, 88, 108, 121, 121, 122, 122, 132, 136, 150, 150, 152, 182, 186, 187, 197, 197, 203, 204, 220, 246, 246, 271, 285, 287, 301, 309, 309, 322, 327, 336, 339, 341, 346, 346, 348, 355, 374, 380, 385, 389, 412, 412, 432, 443, 443, 462, 473, 536, 542, 543, 543, 557, 562, 581, 593], "ζ = 1/3*": [57, 65, 81, 88, 91, 92, 101, 108, 110, 121, 124, 125, 130, 140, 142, 160, 168, 172, 179, 188, 196, 203, 215, 221, 242, 250, 263, 284, 288, 292, 300, 308, 313, 316, 319, 332, 339, 343, 346, 354, 363, 371, 378, 393, 394, 410, 413, 423, 455, 459, 464, 489, 512, 528, 535, 545, 559, 576, 589, 607], "ζ = 1/2": [74, 79, 85, 87, 88, 92, 97, 98, 106, 113, 127, 134, 139, 146, 149, 158, 164, 172, 175, 182, 183, 202, 213, 228, 238, 254, 271, 280, 286, 287, 296, 307, 307, 316, 317, 335, 338, 346, 346, 347, 369, 372, 380, 384, 394, 412, 415, 416, 453, 456, 480, 493, 505, 526, 535, 545, 556, 582, 590, 610]}, "(0, 0, ζ)": {"ζ = 0": [0, 0, 0, 78, 78, 89, 108, 121, 121, 122, 122, 132, 137, 150, 150, 153, 182, 186, 186, 197, 197, 203, 203, 221, 246, 246, 271, 271, 285, 308, 309, 309, 322, 322, 336, 339, 339, 346, 346, 348, 355, 378, 380, 385, 385, 412, 412, 421, 443, 443, 473, 473, 514, 543, 543, 557, 557, 562, 587, 593], "ζ = 3/4*": [51, 51, 90, 94, 94, 100, 105, 105, 112, 117, 120, 120, 134, 137, 137, 168, 168, 168, 186, 191, 191, 211, 211, 217, 251, 251, 271, 281, 281, 295, 295, 301, 316, 316, 327, 328, 328, 351, 351, 358, 366, 374, 384, 384, 388, 414, 414, 431, 443, 443, 479, 479, 516, 544, 549, 549, 557, 557, 591, 606], "ζ = 3/2": [74, 74, 80, 80, 94, 101, 106, 106, 116, 119, 126, 126, 132, 132, 152, 152, 162, 180, 193, 193, 195, 196, 204, 204, 253, 253, 264, 278, 278, 293, 295, 295, 300, 300, 314, 328, 328, 334, 334, 339, 380, 387, 388, 388, 391, 395, 395, 457, 462, 462, 476, 476, 488, 542, 553, 553, 557, 557, 598, 613]}}, "density_of_states": {"bin_width_cm-1": 40, "percent_of_modes": [0, 4, 11, 11, 8, 6, 5, 11, 10, 8, 5, 5, 3, 6, 4, 2]}, "mean_frequency_cm-1": 294, "mean_frequency_by_element_cm-1": {"Gd": 144, "In": 176, "O": 388}, "debye_temperature_of_the_mean_frequency_K": 564, "widest_gap_cm-1": 10, "branch_groups": [{"branches": 24, "range_cm-1": [0, 228], "kinetic_energy_percent": {"Gd": 71, "In": 22}}, {"branches": 36, "range_cm-1": [238, 613], "kinetic_energy_percent": {"O": 96}}], "zero_point_energy_meV_per_atom": 54.6, "vibrational_free_energy_meV_per_atom": {"50 K": 54, "100 K": 52, "200 K": 41, "298 K": 22, "600 K": -77, "1000 K": -265}, "vibrational_entropy_J_per_K_mol_atoms": {"50 K": 1.7, "100 K": 6.1, "200 K": 15.3, "298 K": 22.9, "600 K": 38.6, "1000 K": 51.0}, "isochoric_heat_capacity_J_per_K_mol_atoms": {"50 K": 3.7, "100 K": 9.4, "200 K": 17.1, "298 K": 20.6, "600 K": 23.7, "1000 K": 24.5}, "isochoric_specific_heat_at_298_K_J_per_g_K": 0.302, "mean_on_site_force_constant_N_per_m": {"Gd": 239, "In": 258, "O": 155}, "rms_displacement_along_one_axis_at_298_K_Å": {"Gd": 0.066, "In": 0.066, "O": 0.081}, "rms_displacement_along_one_axis_at_0_K_Å": {"Gd": 0.03, "In": 0.032, "O": 0.056}, "rms_displacement_by_axis_at_298_K_Å": {"Gd": {"c": 0.07, "perpendicular to c": 0.065}, "In": {"c": 0.069, "perpendicular to c": 0.065}, "O": {"c": 0.086, "perpendicular to c": 0.078}}}, "structure": {"cell": {"a": 9.666, "c": 11.167}, "sites": [["Gd", "18f", 0.0404, 0.2665, 0.2062], ["In", "3a", 0, 0, 0], ["In", "3b", 0, 0, 0.5], ["O", "18f", 0.0281, 0.1864, 0.8771], ["O", "18f", 0.0276, 0.2117, 0.4033]], "relaxed_in": "r²SCAN", "starting_structure": "a calculated one from the Materials Project"}, "ground_state": {"method": "r²SCAN", "program": "dft", "energy_above_hull_meV_per_atom": 8, "magnetic_order": "antiferromagnetic"}, "notes_on_the_results": {"notes": ["The optical frequencies at Γ are without the shift of the longitudinal modes, which takes none above the highest.", "The zone's boundary is listed only where a wave doubles the cell. The softest mode there has 73% of its kinetic energy on Gd, 16% on In and 10% on O.", "The forces are those of its calculated antiferromagnetic order at 0 K.", "The remaining notes are on the crystal's structure and ground state.", "Learned potentials relaxed some other structures of this formula and put them higher, and DFT didn't calculate them, so one may still be lower."]}, "run_times": {"this_property": ["r²SCAN single point (20 atoms, 32 k-points, spin-polarised): 38 s on 4 vCPUs (AMD EPYC).", "r²SCAN single point, 95 runs (spin-polarised): from 15 s (20 atoms, 32 k-points) to 63 s (40 atoms, 16 k-points) on 16 vCPUs (AMD EPYC), summing to 61 min.", "PBEsol single point (20 atoms, 32 k-points, spin-polarised): 18 s on 4 vCPUs (AMD EPYC).", "PBEsol single point (20 atoms, 128 k-points, spin-polarised): 19 s on 16 vCPUs (AMD EPYC).", "PBEsol relaxation (20 atoms, 32 k-points, spin-polarised, 6 steps): 12 s on 16 vCPUs (AMD EPYC).", "PBEsol single point with band energies, 3 runs (20 atoms, 128 k-points, spin-polarised): from 20 s (bands at 17 k-points) to 39 s (bands at 55 k-points) on 16 vCPUs (AMD EPYC), summing to 82 s.", "PBEsol DFPT permittivity and Born charges with their ground state (20 atoms, 32 k-points, 144-point k-mesh for the field's response in a reduced basis, spin-polarised): 3.9 min on 16 vCPUs (AMD EPYC).", "phonopy, phonon spectrum and thermal properties from given force constants (20 atoms): 4 s on 4 vCPUs (AMD EPYC).", "phonopy, phonon density of states from given force constants (20 atoms): 3 s on 4 vCPUs (AMD EPYC).", "phonopy, phonon dispersion from given force constants (20 atoms): 2 s on 4 vCPUs (AMD EPYC).", "Together these used 18 vCPU-hours."]}}